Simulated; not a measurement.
{"formula": "Ba3(BO3)(PO4)", "space_group": "P6_3mc", "property": "band gap", "method": {"name": "HSE06, without phonons or spin–orbit coupling, but for the values that name the coupling", "program": "dft"}, "structure": {"cell": {"a": 5.521, "c": 14.722}, "sites": [["Ba", "2a", 0, 0, 0], ["Ba", "2b", "1/3", "2/3", 0.1212], ["Ba", "2b", "1/3", "2/3", 0.8373], ["B", "2b", "1/3", "2/3", 0.4787], ["P", "2a", 0, 0, 0.2231], ["O", "2a", 0, 0, 0.3276], ["O", "6c", 0.1511, 0.8489, 0.6866], ["O", "6c", 0.4786, 0.5214, 0.478]], "relaxed_in": "r²SCAN", "starting_structure": "a calculated one from the Materials Project"}, "values": {"band_gap_eV": 5.0, "gap_type": "direct", "valence_top_at": "Γ", "conduction_bottom_at": "Γ", "least_direct_gap_eV": 5.0, "band_gap_with_spin_orbit_eV": 5.0}, "ground_state": {"method": "r²SCAN", "program": "dft", "energy_above_hull_meV_per_atom": 29, "band_gap_eV": 3.87, "magnetic_order": "none"}, "notes_on_the_results": {"notes": ["Spin–orbit coupling doesn't change the gap in r²SCAN on this structure, and so is taken not to change HSE06's."], "on_the_method": {"known_error": "In our tests on crystals other than halides to which it gave 4 to 6 eV, HSE06 missed 14 measured band gaps by 0.4 eV on average, nearly always too narrow, and 28 edges of absorption by as much, either way."}}, "run_times": {"this_property": ["HSE06 single point with band energies (24 atoms, 32 k-points, bands at 2 k-points): 66 s on 16 vCPUs (AMD EPYC).", "r²SCAN+SOC single point with band energies (24 atoms, 32 k-points, with a search for the band edges): 5.2 min on 16 vCPUs (AMD EPYC).", "Together these used 1.7 vCPU-hours.", "Of these, the runs added for a study of the band edges with spin–orbit coupling used 83 vCPU-minutes."]}}